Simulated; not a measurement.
{"formula": "CaBi2S4", "space_group": "Pnma", "property": "orbital make-up of the electronic states", "method": {"name": "r²SCAN+rVV10, with Löwdin's projections of the states", "program": "our DFT code", "known_error": "In our tests on 61 crystals, our DFT code and VASP agreed within 0.05 eV on a centre and 1 point on a share nine times in ten, but another choice of orbitals often changes a share by 10 to 60% of itself, and typically moves a centre by 0.1 eV, or by 0.3 for an early metal's d and 0.7 for a metal's p."}, "notes": ["Our DFT code projects the states on free atoms' orbitals, made orthogonal by Löwdin's method, and our own script averages over energy, so counts and shares are approximate.", "A shell's centre is the mean energy of the middle 80% of its filled states, over all its element's atoms, and its marks are the means around their 10% and 90% points. Its count includes its share of the bonds, so a formally empty shell has one too.", "Energies are from the valence-band top, and states are counted down to −17 eV. A shell may have gaps between its marks, so its centre is a mean and needn't be a level. Weight in a distant band can pull a mark far out, and the centre too.", "The shares of the highest filled and the lowest empty state are means over any states that are degenerate with them. Those within 0.3 eV can differ, since a flatter band nearby can outweigh that state.", "The rest of the states lies in shells that aren't named, such as most elements' outer s, or in no orbital, as between the atoms. Most metals' empty p shells aren't projected on, so their neighbours' counts and shares take in part of that weight.", "The empty d shell of Ca is projected on for the shares, and not for the counts.", "The d shell of Ca is wide enough to take in part of the neighbours' states, so its weight in the filled states can be too high.", "These states are calculated without spin–orbit coupling, which would split Bi 6p.", "The remaining notes are on the crystal's structure and ground state.", "Without spin–orbit coupling, the gap in r²SCAN+rVV10 of a compound of Pb, Bi or Po can be far wider than the real one, as it is in PbTe and Bi₂Te₃.", "With spin–orbit coupling a gap in r²SCAN+rVV10 is usually too narrow, so it needn't be nearer the real one than the gap without."], "structure": {"cell": {"a": 13.52, "b": 3.936, "c": 13.21}, "sites": [["Ca", "4c", 0.125, 0.25, 0.0944], ["Bi", "4c", 0.3491, 0.25, 0.311], ["Bi", "4c", 0.3919, 0.25, 0.9226], ["S", "4c", 0.0339, 0.25, 0.894], ["S", "4c", 0.2558, 0.25, 0.4889], ["S", "4c", 0.2949, 0.25, 0.7427], ["S", "4c", 0.4794, 0.25, 0.1283]], "relaxed_in": "r²SCAN+rVV10", "starting_structure": "a calculated one from the Alexandria database"}, "values": {"filled_shells": {"Bi 6s": {"electrons_per_atom": 2.0, "centre_eV": -9.98, "lower_mark_eV": -13.6, "upper_mark_eV": -2.6}, "Bi 6p": {"electrons_per_atom": 2.2, "centre_eV": null, "lower_mark_eV": null, "upper_mark_eV": -2.1}, "S 3p": {"electrons_per_atom": 4.9, "centre_eV": -2.29, "lower_mark_eV": -4.6, "upper_mark_eV": -0.8}}, "shares_within_0.3_eV_of_the_valence_band_top_percent": {"S 3p": 80, "Bi 6s": 13, "Bi 6p": 2, "Ca 3d": 2, "the rest": 2}, "shares_within_0.3_eV_of_the_conduction_band_bottom_percent": {"Bi 6p": 65, "S 3p": 12, "Ca 3d": 3, "Bi 6s": 1, "the rest": 18}, "shares_of_the_highest_filled_state_percent": {"S 3p": 82, "Bi 6s": 14, "Bi 6p": 2, "Ca 3d": 2, "the rest": 2}, "shares_of_the_lowest_empty_state_percent": {"Bi 6p": 67, "S 3p": 7, "Ca 3d": 3, "the rest": 23}}, "ground_state": {"method": "r²SCAN+rVV10", "program": "our DFT code", "energy_above_hull_meV_per_atom": 23, "magnetic_order": "none"}, "notes_on_the_results": {"notes": ["Part of Bi 6p lies far down, among the s bands, which pull its lower mark down to −12.4 eV, and can pull its centre too, which comes out at −4.52 eV, so neither is given as a value."]}, "run_times": {"this_property": ["Our DFT code, r²SCAN+rVV10 single point with density of states, 2 runs (28 atoms, 63 k-points, 280-point k-mesh for the density of states): 72 to 80 s each on 16 vCPUs (AMD EPYC).", "Of these, the runs added for the analysis of the shells (methods run: r²SCAN+rVV10) used 19 vCPU-minutes.", "Of these, the runs added for the analysis of the band edges (methods run: r²SCAN+rVV10) used 21 vCPU-minutes.", "A calculation may also rest on runs that weren't added for it."]}}